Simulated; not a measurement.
{"formula": "Mn2CoPd", "space_group": "P4/mmm", "property": "magnetic moments under pressure", "method": {"name": "r²SCAN, from cells of slightly less and more volume with the shape and atoms relaxed, at 0 K", "program": "dft", "known_error": "In our tests of r²SCAN on three strongly magnetic metals, the net moment's fall with pressure was within 12% of the measured one in two of them, but three times too small in YFe₂, and in 29 crystals whose d ln m/d ln V was 1 or more, another meta-GGA found no magnetic order in half, and typically differed by a factor of two in the rest."}, "notes": ["r²SCAN can give V, Cr or Mn moments that are too large, or that the real metal lacks, and may then make it far too soft. In one test, on ten metals in which a third or more of the atoms were of those elements and had at least 1 μB, three bulk moduli were 24 to 43% below the measured ones, and the rest within 18%.", "The remaining notes are on the crystal's structure and ground state.", "r²SCAN puts the magnetic metals Cr, Fe and Co too low in energy beside many of their compounds, so one that has been made can seem unstable, most of all where that element is among its competing phases.", "r²SCAN can give a metal moments that are too large, or that the real one lacks, and can choose the wrong order.", "r²SCAN's large moments on Mn made several metals' volumes over 5% too large in our tests."], "structure": {"cell": {"a": 2.957, "c": 6.12}, "sites": [["Mn", "2g", 0, 0, 0.2261], ["Co", "1c", 0.5, 0.5, 0], ["Pd", "1d", 0.5, 0.5, 0.5]], "relaxed_in": "r²SCAN", "starting_structure": "a calculated one from the Alexandria database"}, "values": {"log_moment_slope_with_log_volume": 0.26, "hydrostatic_bulk_modulus_GPa": 157}, "ground_state": {"method": "r²SCAN", "program": "dft", "energy_above_hull_meV_per_atom": 61, "magnetic_order": "ferromagnetic"}, "notes_on_the_results": {"notes": ["With 2% less and more volume (steps of 0.02 in ln V), and the shape and atoms relaxed, in the same magnetic order, the pressure changes by +3.30 and −2.96 GPa, which is a bulk modulus of 157 GPa. Each 1% of volume changes a by 0.32% and c by 0.36%.", "The integral of the spin density's size, which is 2.46 μB per atom, changes by −0.51% when squeezed and by +0.54% when stretched, so d ln m/d ln V is 0.26. The net moment changes by −0.031 and +0.035 μB per formula unit."]}, "run_times": {"this_property": ["r²SCAN relaxation in a fixed cell, 5 runs (4 atoms, 3,872 k-points, spin-polarised): from 7 s (2 steps) to 29 s (3 steps) on 16 vCPUs, summing to 86 s."]}}